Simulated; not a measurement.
{"formula": "MnGa4", "space_group": "Im-3m", "property": "dilute substitutional solute", "of": {"solute": "V"}, "method": {"name": "r²SCAN supercell, relaxed in a fixed cell and corrected for its strain", "program": "dft", "known_error": "In pure non-magnetic metals, plain r²SCAN missed 22 measured heats of solution by 0.13 eV on average and up to 0.5, 32 changes of volume by 0.6 Å³ and up to 3.8, with transition metals' the worst, and 18 bindings with a vacancy by 0.07 eV and up to 0.2, and all three heats at saturation were 0.3 to 0.7 eV too high; no compound was checked; no magnet was checked in this functional."}, "notes": ["One atom of V took the place of one of Mn or Ga in an antiferromagnetic supercell of 60 atoms that repeats every 9.6 Å, and the atoms were relaxed in the fixed cell. Each of two unlike sites was calculated.", "The remaining notes are on the crystal's structure and ground state.", "r²SCAN can give a metal moments that are too large, or that the real one lacks, and can choose the wrong order."], "values": {"replaces": "Mn", "heat_of_solution_from_its_element_eV": -0.95, "chemical_potential_of_the_replaced_atom_for_that_heat_from_its_element_eV": -0.7, "heat_of_solution_at_saturation_eV": 0.12, "change_of_volume_Å3_per_solute_atom": 5.5}, "structure": {"cell": {"a": 5.569}, "sites": [["Mn", "2a", 0, 0, 0], ["Ga", "8c", 0.25, 0.25, 0.25]], "relaxed_in": "r²SCAN", "starting_structure": "a calculated one from the Materials Project"}, "ground_state": {"method": "r²SCAN", "program": "dft", "energy_above_hull_meV_per_atom": 0, "magnetic_order": "antiferromagnetic"}, "notes_on_the_results": {"notes": ["Its heat of solution on Mn is −0.95 eV, counted from bcc V (space group Im-3m), so dissolving it gives off heat. That is for the growth of the host that favours the solute most, with a chemical potential, counted from the element at 0 K, of −0.70 eV for Mn, in equilibrium with elemental Ga. The heat would be 1.44 eV on Ga, in the growth that favours each. So those differences needn't be site preferences. The V prefers the site of Mn to that of Ga by 2.46 eV where the host is grown poorest in Mn, and the site of Mn to that of Ga by 2.08 eV where it is poorest in Ga. At saturation the heat on Mn is 0.12 eV, with chemical potentials, counted from the elements at 0 K, of −1.07 eV for V and −0.70 eV for Mn, in equilibrium with elemental Ga and solid V₂Ga₅ from the Materials Project. The higher the heat at saturation, the less dissolves.", "With the V on Mn, relaxing moves the nearest atoms: 8 Ga by 0.02 Å outwards. The V stays on the site, and as nearest neighbours has 8 Ga at 2.43 Å. By the cell's stress and the host's bulk modulus, each atom of V would swell the crystal by 5.5 Å³, or 32% of a mean atom's volume. The V itself has next to no moment. The cell has a net moment of 1.17 μB.", "On Ga the V would change the volume by +2.6 Å³, has a moment of 2.05 μB, and has 2 Mn at 2.44 to 2.49 Å and 6 Ga at 2.73 Å.", "No site between the atoms was calculated. Each cell was relaxed again after the V had been pushed 0.3 Å off its place, so that no symmetry could hold it. That gained no more than 0.02 eV. A lower form may still have been missed. Zero-point motion and the entropy of vibrations are left out."]}, "run_times": {"this_property": ["Choice of a supercell: 3 s on 16 vCPUs (AMD EPYC).", "r²SCAN single point (10 atoms, 864 k-points, spin-polarised): 11 min on 4 vCPUs (Intel Xeon Platinum 8124M).", "r²SCAN single point, 8 runs (spin-polarised): from 45 s (60 atoms, 18 k-points) to 15 min (60 atoms, 144 k-points) on 16 vCPUs (AMD EPYC), summing to 28 min.", "r²SCAN relaxation in a fixed cell, 6 runs (60 atoms, 18 k-points, spin-polarised): from 57 s (4 steps) to 5.7 min (5 steps) on 16 vCPUs (AMD EPYC), summing to 17 min.", "Together these used 13 vCPU-hours.", "Its runs, timed or not, include those on the perfect crystal, but not any shared ones behind its elements' energies and its competing phases."]}}